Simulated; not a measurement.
{"material": "amorphous CaGeO₃ on 4H-SiC", "family": "amorphous insulators on GaN and silicon carbide", "design": {"channel": "4H-SiC", "host": "Ca", "guest": "Ge", "share": 0.5, "nitrogen": 0}, "what": "one periodic stack of amorphous CaGeO₃ and 4H-SiC(0001), with two interfaces", "formula": "Ca21C120Ge21H24O75Si120", "method": "Quenched from the melt with the learned potential PET-MAD, and partly relaxed in r²SCAN with the channel's inner planes held. The barriers use this stack's line-up, HSE06 edges for the channel, and dielectric-dependent PBE0 edges for the vibrating glass. The channel is two mirrored halves, whose backs are capped with hydrogen and face each other across a gap.", "check_against_measurements": {"summary": "Barriers for holes were compared with 18 photoemission values from three groups, mostly of simple oxides on GaN. A change of insulator within one group's values was 0.63 eV off, against 1.03 eV for predicting no change, but among the metal oxides alone it was hardly better than predicting no change. Barriers for electrons failed the same check (1.6 eV off, no better than no change), and oxynitrides, the interface's own dipole and the other properties are unchecked.", "properties": {"barrier for holes": {"bar": "missed, with an error in a change of 0.63 eV, where 0.5 was allowed and predicting no change gives 1.03", "least_change_taken_as_resolved": "0.65 eV"}}, "failed": {"barrier for electrons": "an error in a change of 1.63 eV, against a bar of 0.50 and 1.60 for predicting no change"}}, "known_limit": "Against 12 measured cases on GaN and SiC, ten of this method's conduction edges were within about 0.8 eV, as often high as low. MgO's was about 3 eV too low, and that of an oxide of Al and Ti 1.5 eV too high. So a change in the barrier for electrons between insulators was no better than predicting none.", "caveats": ["By our own rule, a cell is partly crystallised if its cations' strongest Bragg peak is over half a perfect crystal's. Glassy ones have 0.15 to 0.4 of it, and some lie between.", "The hybrid's gaps of these glasses can miss those of real films by about 2 eV either way. Silica's is 9.9 eV against a measured 8.9 (Afanas'ev and Stesmans, 2000), and MgO's barriers on GaN are 2.3 eV for holes and 0.1 for electrons, against a measured 1.2 and 2.8 (Supardan and colleagues, 2019)."], "quench_ps": 13.8, "partly_crystallised": false, "strongest_bragg_peak_of_the_cations": 0.2, "barriers_ev": {"electrons": -0.689, "holes": 3.611}, "r2scan_gap_at_one_k_point_ev": 1.608, "largest_force_left_ev_angstrom": 0.07, "structure_from_learned_potential": {"lattice_angstrom": [[9.228, 5.328, 0.0], [-9.228, 5.328, 0.0], [0.0, 0.0, 46.984]], "sites_fractional": [["Si", 0.9999, 0.5022, 0.5827], ["Si", 0.1651, 0.8361, 0.5825], ["Si", 0.0043, 0.0016, 0.583], ["Si", 0.1647, 0.3349, 0.5841], ["Si", 0.3344, 0.6711, 0.586], ["Si", 0.3326, 0.1689, 0.5815], ["Si", 0.4994, 0.4982, 0.5826], ["Si", 0.6693, 0.8344, 0.5853], ["Si", 0.5001, 0.0034, 0.5843], ["Si", 0.6655, 0.3368, 0.5809], ["Si", 0.8305, 0.6627, 0.5841], ["Si", 0.8333, 0.1696, 0.5848], ["C", 0.1681, 0.6694, 0.5705], ["C", 0.3327, 0.0011, 0.5695], ["C", 0.1659, 0.1689, 0.5692], ["C", 0.3337, 0.503, 0.571], ["C", 0.5027, 0.8356, 0.5715], ["C", 0.4988, 0.3343, 0.5682], ["C", 0.667, 0.6674, 0.5707], ["C", 0.8349, 0.0014, 0.5713], ["C", 0.6669, 0.1689, 0.57], ["C", 0.8342, 0.5022, 0.569], ["C", 0.9961, 0.8312, 0.5701], ["C", 0.999, 0.3352, 0.57], ["Si", 0.1675, 0.6671, 0.5301], ["Si", 0.3334, 0.9999, 0.5296], ["Si", 0.1662, 0.1671, 0.5295], ["Si", 0.3332, 0.5008, 0.5304], ["Si", 0.5005, 0.8334, 0.5307], ["Si", 0.4995, 0.3334, 0.5289], ["Si", 0.6668, 0.6672, 0.5301], ["Si", 0.8333, 0.0002, 0.5305], ["Si", 0.6668, 0.1667, 0.5299], ["Si", 0.8338, 0.5007, 0.5293], ["Si", 0.9988, 0.8326, 0.5298], ["Si", 0.9996, 0.3334, 0.53], ["C", 0.1667, 0.5, 0.5164], ["C", 0.3333, 0.8333, 0.5164], ["C", 0.1667, 1.0, 0.5164], ["C", 0.3333, 0.3333, 0.5164], ["C", 0.5, 0.6667, 0.5164], ["C", 0.5, 0.1667, 0.5164], ["C", 0.6667, 0.5, 0.5164], ["C", 0.8333, 0.8333, 0.5164], ["C", 0.6667, 1.0, 0.5164], ["C", 0.8333, 0.3333, 0.5164], ["C", 0.0, 0.6667, 0.5164], ["C", 0.0, 0.1667, 0.5164], ["Si", 0.1667, 0.5, 0.4761], ["Si", 0.3333, 0.8333, 0.4761], ["Si", 0.1667, 1.0, 0.4761], ["Si", 0.3333, 0.3333, 0.4761], ["Si", 0.5, 0.6667, 0.4761], ["Si", 0.5, 0.1667, 0.4761], ["Si", 0.6667, 0.5, 0.4761], ["Si", 0.8333, 0.8333, 0.4761], ["Si", 0.6667, 1.0, 0.4761], ["Si", 0.8333, 0.3333, 0.4761], ["Si", 0.0, 0.6667, 0.4761], ["Si", 0.0, 0.1667, 0.4761], ["C", 0.1667, 0.6667, 0.4627], ["C", 0.3333, 0.0, 0.4627], ["C", 0.1667, 0.1667, 0.4627], ["C", 0.3333, 0.5, 0.4627], ["C", 0.5, 0.8333, 0.4627], ["C", 0.5, 0.3333, 0.4627], ["C", 0.6667, 0.6667, 0.4627], ["C", 0.8333, 0.0, 0.4627], ["C", 0.6667, 0.1667, 0.4627], ["C", 0.8333, 0.5, 0.4627], ["C", 0.0, 0.8333, 0.4627], ["C", 0.0, 0.3333, 0.4627], ["Si", 0.1667, 0.6667, 0.4225], ["Si", 0.3333, 0.0, 0.4225], ["Si", 0.1667, 0.1667, 0.4225], ["Si", 0.3333, 0.5, 0.4225], ["Si", 0.5, 0.8333, 0.4225], ["Si", 0.5, 0.3333, 0.4225], ["Si", 0.6667, 0.6667, 0.4225], ["Si", 0.8333, 0.0, 0.4225], ["Si", 0.6667, 0.1667, 0.4225], ["Si", 0.8333, 0.5, 0.4225], ["Si", 0.0, 0.8333, 0.4225], ["Si", 0.0, 0.3333, 0.4225], ["C", 1.0, 0.5, 0.4092], ["C", 0.1667, 0.8333, 0.4092], ["C", 0.0, 0.0, 0.4092], ["C", 0.1667, 0.3333, 0.4092], ["C", 0.3333, 0.6667, 0.4092], ["C", 0.3333, 0.1667, 0.4092], ["C", 0.5, 0.5, 0.4092], ["C", 0.6667, 0.8333, 0.4092], ["C", 0.5, 1.0, 0.4092], ["C", 0.6667, 0.3333, 0.4092], ["C", 0.8333, 0.6667, 0.4092], ["C", 0.8333, 0.1667, 0.4092], ["Si", 1.0, 0.5, 0.3689], ["Si", 0.1667, 0.8333, 0.3689], ["Si", 0.0, 0.0, 0.3689], ["Si", 0.1667, 0.3333, 0.3689], ["Si", 0.3333, 0.6667, 0.3689], ["Si", 0.3333, 0.1667, 0.3689], ["Si", 0.5, 0.5, 0.3689], ["Si", 0.6667, 0.8333, 0.3689], ["Si", 0.5, 1.0, 0.3689], ["Si", 0.6667, 0.3333, 0.3689], ["Si", 0.8333, 0.6667, 0.3689], ["Si", 0.8333, 0.1667, 0.3689], ["C", 0.1667, 0.6667, 0.3555], ["C", 0.3333, 0.0, 0.3555], ["C", 0.1667, 0.1667, 0.3555], ["C", 0.3333, 0.5, 0.3555], ["C", 0.5, 0.8333, 0.3555], ["C", 0.5, 0.3333, 0.3555], ["C", 0.6667, 0.6667, 0.3555], ["C", 0.8333, 0.0, 0.3555], ["C", 0.6667, 0.1667, 0.3555], ["C", 0.8333, 0.5, 0.3555], ["C", 0.0, 0.8333, 0.3555], ["C", 0.0, 0.3333, 0.3555], ["H", 0.1667, 0.6667, 0.3327], ["H", 0.3333, 0.0, 0.3327], ["H", 0.1667, 0.1667, 0.3327], ["H", 0.3333, 0.5, 0.3327], ["H", 0.5, 0.8333, 0.3327], ["H", 0.5, 0.3333, 0.3327], ["H", 0.6667, 0.6667, 0.3327], ["H", 0.8333, 0.0, 0.3327], ["H", 0.6667, 0.1667, 0.3327], ["H", 0.8333, 0.5, 0.3327], ["H", 0.0, 0.8333, 0.3327], ["H", 0.0, 0.3333, 0.3327], ["Si", 0.9929, 0.5017, 0.0013], ["Si", 0.1634, 0.8329, 0.9977], ["Si", 0.0016, 0.0019, 0.9999], ["Si", 0.1643, 0.3344, 0.0011], ["Si", 0.3289, 0.6658, 0.9982], ["Si", 0.3344, 0.1741, 0.9997], ["Si", 0.4986, 0.4977, 0.9996], ["Si", 0.6629, 0.8338, 0.9986], ["Si", 0.4956, 0.9988, 0.9974], ["Si", 0.6659, 0.3307, 0.0019], ["Si", 0.8287, 0.6685, 0.0019], ["Si", 0.8303, 0.1658, 0.0008], ["C", 0.1633, 0.6667, 0.0127], ["C", 0.3299, 0.0021, 0.0118], ["C", 0.1664, 0.1691, 0.0138], ["C", 0.3325, 0.5002, 0.0128], ["C", 0.496, 0.8328, 0.0123], ["C", 0.5009, 0.3345, 0.0138], ["C", 0.6617, 0.6669, 0.0134], ["C", 0.8321, 0.9997, 0.0129], ["C", 0.6638, 0.1638, 0.0135], ["C", 0.8286, 0.5007, 0.0148], ["C", 0.9984, 0.8336, 0.0133], ["C", 0.9969, 0.3349, 0.0135], ["Si", 0.1666, 0.6673, 0.0531], ["Si", 0.3326, 0.0001, 0.0525], ["Si", 0.1668, 0.1668, 0.0537], ["Si", 0.3336, 0.5006, 0.0532], ["Si", 0.4992, 0.8333, 0.0526], ["Si", 0.4999, 0.3334, 0.0538], ["Si", 0.6653, 0.6668, 0.0535], ["Si", 0.8328, 0.9995, 0.0532], ["Si", 0.6657, 0.1653, 0.0536], ["Si", 0.8327, 0.5003, 0.0544], ["Si", 0.0003, 0.8336, 0.0534], ["Si", 0.9996, 0.3337, 0.0538], ["C", 0.1667, 0.5, 0.0669], ["C", 0.3333, 0.8333, 0.0669], ["C", 0.1667, 1.0, 0.0669], ["C", 0.3333, 0.3333, 0.0669], ["C", 0.5, 0.6667, 0.0669], ["C", 0.5, 0.1667, 0.0669], ["C", 0.6667, 0.5, 0.0669], ["C", 0.8333, 0.8333, 0.0669], ["C", 0.6667, 1.0, 0.0669], ["C", 0.8333, 0.3333, 0.0669], ["C", 0.0, 0.6667, 0.0669], ["C", 0.0, 0.1667, 0.0669], ["Si", 0.1667, 0.5, 0.1072], ["Si", 0.3333, 0.8333, 0.1072], ["Si", 0.1667, 1.0, 0.1072], ["Si", 0.3333, 0.3333, 0.1072], ["Si", 0.5, 0.6667, 0.1072], ["Si", 0.5, 0.1667, 0.1072], ["Si", 0.6667, 0.5, 0.1072], ["Si", 0.8333, 0.8333, 0.1072], ["Si", 0.6667, 1.0, 0.1072], ["Si", 0.8333, 0.3333, 0.1072], ["Si", 0.0, 0.6667, 0.1072], ["Si", 0.0, 0.1667, 0.1072], ["C", 0.1667, 0.6667, 0.1206], ["C", 0.3333, 0.0, 0.1206], ["C", 0.1667, 0.1667, 0.1206], ["C", 0.3333, 0.5, 0.1206], ["C", 0.5, 0.8333, 0.1206], ["C", 0.5, 0.3333, 0.1206], ["C", 0.6667, 0.6667, 0.1206], ["C", 0.8333, 0.0, 0.1206], ["C", 0.6667, 0.1667, 0.1206], ["C", 0.8333, 0.5, 0.1206], ["C", 0.0, 0.8333, 0.1206], ["C", 0.0, 0.3333, 0.1206], ["Si", 0.1667, 0.6667, 0.1608], ["Si", 0.3333, 0.0, 0.1608], ["Si", 0.1667, 0.1667, 0.1608], ["Si", 0.3333, 0.5, 0.1608], ["Si", 0.5, 0.8333, 0.1608], ["Si", 0.5, 0.3333, 0.1608], ["Si", 0.6667, 0.6667, 0.1608], ["Si", 0.8333, 0.0, 0.1608], ["Si", 0.6667, 0.1667, 0.1608], ["Si", 0.8333, 0.5, 0.1608], ["Si", 0.0, 0.8333, 0.1608], ["Si", 0.0, 0.3333, 0.1608], ["C", 1.0, 0.5, 0.1741], ["C", 0.1667, 0.8333, 0.1741], ["C", 0.0, 0.0, 0.1741], ["C", 0.1667, 0.3333, 0.1741], ["C", 0.3333, 0.6667, 0.1741], ["C", 0.3333, 0.1667, 0.1741], ["C", 0.5, 0.5, 0.1741], ["C", 0.6667, 0.8333, 0.1741], ["C", 0.5, 1.0, 0.1741], ["C", 0.6667, 0.3333, 0.1741], ["C", 0.8333, 0.6667, 0.1741], ["C", 0.8333, 0.1667, 0.1741], ["Si", 1.0, 0.5, 0.2144], ["Si", 0.1667, 0.8333, 0.2144], ["Si", 0.0, 0.0, 0.2144], ["Si", 0.1667, 0.3333, 0.2144], ["Si", 0.3333, 0.6667, 0.2144], ["Si", 0.3333, 0.1667, 0.2144], ["Si", 0.5, 0.5, 0.2144], ["Si", 0.6667, 0.8333, 0.2144], ["Si", 0.5, 1.0, 0.2144], ["Si", 0.6667, 0.3333, 0.2144], ["Si", 0.8333, 0.6667, 0.2144], ["Si", 0.8333, 0.1667, 0.2144], ["C", 0.1667, 0.6667, 0.2278], ["C", 0.3333, 0.0, 0.2278], ["C", 0.1667, 0.1667, 0.2278], ["C", 0.3333, 0.5, 0.2278], ["C", 0.5, 0.8333, 0.2278], ["C", 0.5, 0.3333, 0.2278], ["C", 0.6667, 0.6667, 0.2278], ["C", 0.8333, 0.0, 0.2278], ["C", 0.6667, 0.1667, 0.2278], ["C", 0.8333, 0.5, 0.2278], ["C", 0.0, 0.8333, 0.2278], ["C", 0.0, 0.3333, 0.2278], ["H", 0.1667, 0.6667, 0.2506], ["H", 0.3333, 0.0, 0.2506], ["H", 0.1667, 0.1667, 0.2506], ["H", 0.3333, 0.5, 0.2506], ["H", 0.5, 0.8333, 0.2506], ["H", 0.5, 0.3333, 0.2506], ["H", 0.6667, 0.6667, 0.2506], ["H", 0.8333, 0.0, 0.2506], ["H", 0.6667, 0.1667, 0.2506], ["H", 0.8333, 0.5, 0.2506], ["H", 0.0, 0.8333, 0.2506], ["H", 0.0, 0.3333, 0.2506], ["Ca", 0.1896, 0.0132, 0.9364], ["Ge", 0.1911, 0.5948, 0.698], ["O", 0.6652, 0.8272, 0.9641], ["Ge", 0.3274, 0.1952, 0.6518], ["O", 0.6349, 0.6087, 0.6637], ["O", 0.7784, 0.3834, 0.8096], ["O", 0.1147, 0.2324, 0.7414], ["O", 0.2279, 0.6546, 0.8912], ["Ge", 0.7245, 0.7924, 0.6542], ["Ge", 0.4517, 0.1859, 0.8002], ["O", 0.0382, 0.7361, 0.6637], ["O", 0.6019, 0.9568, 0.7305], ["O", 0.8751, 0.0415, 0.8689], ["O", 0.5092, 0.311, 0.6617], ["O", 0.4252, 0.7336, 0.8495], ["O", 0.6773, 0.831, 0.6208], ["Ca", 0.8459, 0.8802, 0.9345], ["O", 0.8309, 0.1702, 0.6192], ["O", 0.6908, 0.7036, 0.8017], ["O", 0.2602, 0.1338, 0.8005], ["Ca", 0.6273, 0.4868, 0.8242], ["O", 0.3663, 0.4359, 0.8275], ["O", 0.4459, 0.9563, 0.8859], ["Ge", 0.4351, 0.3435, 0.9353], ["Ge", 0.0138, 0.0045, 0.8623], ["O", 0.3104, 0.5288, 0.6964], ["O", 0.2354, 0.8591, 0.8437], ["O", 0.3691, 0.4328, 0.9137], ["O", 0.3425, 0.6705, 0.7643], ["O", 0.7507, 0.1877, 0.8868], ["Ge", 0.8039, 0.8884, 0.8065], ["O", 0.2259, 0.0106, 0.6631], ["Ge", 0.6527, 0.0082, 0.6948], ["O", 0.3325, 0.1735, 0.6157], ["Ge", 0.1783, 0.6652, 0.7583], ["Ca", 0.9936, 0.1707, 0.6493], ["O", 0.6788, 0.3351, 0.9664], ["O", 0.8806, 0.002, 0.7752], ["O", 0.8975, 0.5976, 0.9175], ["O", 0.5023, 0.2296, 0.8354], ["O", 0.4626, 0.233, 0.7282], ["Ca", 0.5016, 0.7004, 0.7229], ["O", 0.0326, 0.342, 0.8633], ["O", 0.8187, 0.6585, 0.9666], ["O", 0.1922, 0.8333, 0.7574], ["O", 0.1559, 0.3326, 0.9658], ["Ge", 0.6429, 0.4742, 0.6405], ["O", 0.8372, 0.1736, 0.9653], ["Ca", 0.3396, 0.8629, 0.6501], ["O", 0.7641, 0.4271, 0.7482], ["Ge", 0.869, 0.4186, 0.7781], ["O", 0.8156, 0.1648, 0.686], ["O", 0.1604, 0.3333, 0.6182], ["O", 0.8209, 0.6445, 0.62], ["O", 0.1572, 0.8269, 0.9632], ["Ge", 0.2282, 0.2609, 0.8199], ["O", 0.0005, 0.3723, 0.9189], ["O", 0.6373, 0.4325, 0.9232], ["Ca", 0.6623, 0.1898, 0.6454], ["Ge", 0.5747, 0.3895, 0.7468], ["Ca", 0.6642, 0.0469, 0.7742], ["O", 0.9647, 0.4992, 0.9661], ["O", 0.8809, 0.2639, 0.7654], ["Ge", 0.7394, 0.5798, 0.8984], ["O", 0.6638, 0.3523, 0.6155], ["O", 0.3329, 0.6773, 0.6206], ["O", 0.0228, 0.0024, 0.6181], ["O", 0.4007, 0.1865, 0.9141], ["O", 0.0706, 0.9419, 0.8902], ["O", 0.0828, 0.2642, 0.8033], ["O", 0.4981, 0.0114, 0.6184], ["O", 0.0802, 0.5426, 0.7294], ["O", 0.1782, 0.1718, 0.8536], ["Ca", 0.8566, 0.3757, 0.7062], ["O", 0.4995, 0.0076, 0.9636], ["Ca", 0.3443, 0.0928, 0.8699], ["Ge", 0.9991, 0.257, 0.9457], ["O", 0.7495, 0.5274, 0.8645], ["Ca", 0.6367, 0.9622, 0.8617], ["Ca", 0.5854, 0.1383, 0.9263], ["O", 0.0394, 0.5742, 0.7849], ["Ge", 0.9304, 0.2192, 0.89], ["O", 0.9972, 0.5038, 0.6177], ["Ca", 0.3345, 0.4997, 0.6461], ["Ca", 0.1395, 0.64, 0.9345], ["Ge", 0.0069, 0.1931, 0.7697], ["Ca", 0.271, 0.4757, 0.8743], ["O", 0.0149, 0.0081, 0.9656], ["O", 0.4671, 0.0582, 0.7811], ["O", 0.6916, 0.7102, 0.9038], ["Ge", 0.961, 0.5646, 0.6487], ["O", 0.9715, 0.1267, 0.9186], ["O", 0.6794, 0.944, 0.8155], ["O", 0.9087, 0.8982, 0.6637], ["O", 0.2307, 0.2661, 0.6684], ["O", 0.1555, 0.8405, 0.6173], ["Ge", 0.319, 0.7957, 0.8673], ["Ca", 0.8475, 0.3874, 0.8549], ["Ca", 0.382, 0.99, 0.7262], ["O", 0.9583, 0.9139, 0.8275], ["O", 0.6354, 0.844, 0.6806], ["Ca", 0.3076, 0.3265, 0.7143], ["O", 0.5398, 0.5215, 0.7352], ["O", 0.4988, 0.4886, 0.9644], ["Ge", 0.8067, 0.5037, 0.9501], ["O", 0.5057, 0.4884, 0.6176], ["O", 0.3177, 0.6561, 0.9638], ["O", 0.302, 0.7786, 0.6983], ["O", 0.5192, 0.0396, 0.6814], ["O", 0.0516, 0.4948, 0.6728], ["Ca", 0.4872, 0.6591, 0.936], ["Ge", 0.0577, 0.8915, 0.6436], ["Ca", 0.4503, 0.6655, 0.8063], ["O", 0.3415, 0.2028, 0.9648], ["O", 0.7866, 0.4537, 0.6634], ["O", 0.5253, 0.3592, 0.7834], ["Ca", 0.143, 0.8742, 0.8028]]}, "structure_after_r2scan": {"lattice_angstrom": [[9.228, 5.328, 0.0], [-9.228, 5.328, 0.0], [0.0, 0.0, 46.984]], "sites_fractional": [["Si", 0.0011, 0.5003, 0.5824], ["Si", 0.1663, 0.834, 0.582], ["Si", 0.0061, 0.9997, 0.5829], ["Si", 0.1655, 0.3324, 0.5837], ["Si", 0.3353, 0.6689, 0.5857], ["Si", 0.334, 0.1673, 0.5812], ["Si", 0.5013, 0.4965, 0.5826], ["Si", 0.6707, 0.8324, 0.5851], ["Si", 0.5009, 0.0015, 0.5841], ["Si", 0.6669, 0.3346, 0.5809], ["Si", 0.8314, 0.6612, 0.5839], ["Si", 0.8349, 0.1674, 0.5846], ["C", 0.169, 0.6676, 0.5703], ["C", 0.3338, 0.9995, 0.5694], ["C", 0.1672, 0.1672, 0.5692], ["C", 0.3349, 0.501, 0.5712], ["C", 0.5037, 0.834, 0.5716], ["C", 0.5003, 0.3328, 0.5683], ["C", 0.6678, 0.6658, 0.5707], ["C", 0.8363, 0.9995, 0.5714], ["C", 0.6681, 0.167, 0.5702], ["C", 0.8352, 0.5005, 0.5692], ["C", 0.9974, 0.8297, 0.5701], ["C", 0.0001, 0.3335, 0.57], ["Si", 0.1676, 0.6668, 0.5299], ["Si", 0.3336, 0.9997, 0.5295], ["Si", 0.1663, 0.1668, 0.5294], ["Si", 0.3336, 0.5004, 0.5304], ["Si", 0.5008, 0.8332, 0.5306], ["Si", 0.4997, 0.3332, 0.5289], ["Si", 0.667, 0.6669, 0.53], ["Si", 0.8336, 0.9999, 0.5304], ["Si", 0.667, 0.1665, 0.5299], ["Si", 0.834, 0.5004, 0.5293], ["Si", 0.9988, 0.8322, 0.5297], ["Si", 0.9997, 0.3331, 0.5299], ["C", 0.1667, 0.5, 0.5164], ["C", 0.3333, 0.8333, 0.5164], ["C", 0.1667, 1.0, 0.5164], ["C", 0.3333, 0.3333, 0.5164], ["C", 0.5, 0.6667, 0.5164], ["C", 0.5, 0.1667, 0.5164], ["C", 0.6667, 0.5, 0.5164], ["C", 0.8333, 0.8333, 0.5164], ["C", 0.6667, 1.0, 0.5164], ["C", 0.8333, 0.3333, 0.5164], ["C", 0.0, 0.6667, 0.5164], ["C", 0.0, 0.1667, 0.5164], ["Si", 0.1667, 0.5, 0.4761], ["Si", 0.3333, 0.8333, 0.4761], ["Si", 0.1667, 1.0, 0.4761], ["Si", 0.3333, 0.3333, 0.4761], ["Si", 0.5, 0.6667, 0.4761], ["Si", 0.5, 0.1667, 0.4761], ["Si", 0.6667, 0.5, 0.4761], ["Si", 0.8333, 0.8333, 0.4761], ["Si", 0.6667, 1.0, 0.4761], ["Si", 0.8333, 0.3333, 0.4761], ["Si", 0.0, 0.6667, 0.4761], ["Si", 0.0, 0.1667, 0.4761], ["C", 0.1667, 0.6667, 0.4627], ["C", 0.3333, 0.0, 0.4627], ["C", 0.1667, 0.1667, 0.4627], ["C", 0.3333, 0.5, 0.4627], ["C", 0.5, 0.8333, 0.4627], ["C", 0.5, 0.3333, 0.4627], ["C", 0.6667, 0.6667, 0.4627], ["C", 0.8333, 0.0, 0.4627], ["C", 0.6667, 0.1667, 0.4627], ["C", 0.8333, 0.5, 0.4627], ["C", 0.0, 0.8333, 0.4627], ["C", 0.0, 0.3333, 0.4627], ["Si", 0.1667, 0.6667, 0.4225], ["Si", 0.3333, 0.0, 0.4225], ["Si", 0.1667, 0.1667, 0.4225], ["Si", 0.3333, 0.5, 0.4225], ["Si", 0.5, 0.8333, 0.4225], ["Si", 0.5, 0.3333, 0.4225], ["Si", 0.6667, 0.6667, 0.4225], ["Si", 0.8333, 0.0, 0.4225], ["Si", 0.6667, 0.1667, 0.4225], ["Si", 0.8333, 0.5, 0.4225], ["Si", 0.0, 0.8333, 0.4225], ["Si", 0.0, 0.3333, 0.4225], ["C", 1.0, 0.5, 0.4092], ["C", 0.1667, 0.8333, 0.4092], ["C", 0.0, 0.0, 0.4092], ["C", 0.1667, 0.3333, 0.4092], ["C", 0.3333, 0.6667, 0.4092], ["C", 0.3333, 0.1667, 0.4092], ["C", 0.5, 0.5, 0.4092], ["C", 0.6667, 0.8333, 0.4092], ["C", 0.5, 1.0, 0.4092], ["C", 0.6667, 0.3333, 0.4092], ["C", 0.8333, 0.6667, 0.4092], ["C", 0.8333, 0.1667, 0.4092], ["Si", 1.0, 0.5, 0.3689], ["Si", 0.1667, 0.8333, 0.3689], ["Si", 0.0, 0.0, 0.3689], ["Si", 0.1667, 0.3333, 0.3689], ["Si", 0.3333, 0.6667, 0.3689], ["Si", 0.3333, 0.1667, 0.3689], ["Si", 0.5, 0.5, 0.3689], ["Si", 0.6667, 0.8333, 0.3689], ["Si", 0.5, 1.0, 0.3689], ["Si", 0.6667, 0.3333, 0.3689], ["Si", 0.8333, 0.6667, 0.3689], ["Si", 0.8333, 0.1667, 0.3689], ["C", 0.1667, 0.6667, 0.3555], ["C", 0.3333, 0.0, 0.3555], ["C", 0.1667, 0.1667, 0.3555], ["C", 0.3333, 0.5, 0.3555], ["C", 0.5, 0.8333, 0.3555], ["C", 0.5, 0.3333, 0.3555], ["C", 0.6667, 0.6667, 0.3555], ["C", 0.8333, 0.0, 0.3555], ["C", 0.6667, 0.1667, 0.3555], ["C", 0.8333, 0.5, 0.3555], ["C", 0.0, 0.8333, 0.3555], ["C", 0.0, 0.3333, 0.3555], ["H", 0.1667, 0.6667, 0.3327], ["H", 0.3333, 0.0, 0.3327], ["H", 0.1667, 0.1667, 0.3327], ["H", 0.3333, 0.5, 0.3327], ["H", 0.5, 0.8333, 0.3327], ["H", 0.5, 0.3333, 0.3327], ["H", 0.6667, 0.6667, 0.3327], ["H", 0.8333, 0.0, 0.3327], ["H", 0.6667, 0.1667, 0.3327], ["H", 0.8333, 0.5, 0.3327], ["H", 0.0, 0.8333, 0.3327], ["H", 0.0, 0.3333, 0.3327], ["Si", 0.9941, 0.5007, 0.0011], ["Si", 0.1641, 0.8322, 0.998], ["Si", 0.0032, 0.0016, 0.0004], ["Si", 0.1655, 0.3337, 0.0013], ["Si", 0.3302, 0.6651, 0.9984], ["Si", 0.3352, 0.1736, 1.0], ["Si", 0.5002, 0.4969, 0.9998], ["Si", 0.6629, 0.8321, 0.9985], ["Si", 0.4959, 0.998, 0.9978], ["Si", 0.6668, 0.3306, 0.0017], ["Si", 0.8299, 0.6681, 0.0023], ["Si", 0.8309, 0.1644, 0.0006], ["C", 0.1643, 0.6659, 0.0126], ["C", 0.3305, 0.0016, 0.0118], ["C", 0.1674, 0.1689, 0.014], ["C", 0.3337, 0.4996, 0.0127], ["C", 0.497, 0.8323, 0.0123], ["C", 0.502, 0.3337, 0.0138], ["C", 0.6628, 0.6664, 0.0134], ["C", 0.8324, 0.9987, 0.0127], ["C", 0.6648, 0.1637, 0.0132], ["C", 0.8299, 0.5002, 0.0146], ["C", 0.9992, 0.833, 0.0134], ["C", 0.9975, 0.3339, 0.0132], ["Si", 0.1666, 0.6669, 0.0531], ["Si", 0.3325, 1.0, 0.0527], ["Si", 0.167, 0.1668, 0.0538], ["Si", 0.3338, 0.5003, 0.0533], ["Si", 0.4993, 0.8331, 0.0527], ["Si", 0.5002, 0.3333, 0.0539], ["Si", 0.6653, 0.6667, 0.0536], ["Si", 0.8327, 0.9993, 0.0532], ["Si", 0.6659, 0.1654, 0.0535], ["Si", 0.8327, 0.5001, 0.0543], ["Si", 0.0003, 0.8334, 0.0535], ["Si", 0.9995, 0.3335, 0.0537], ["C", 0.1667, 0.5, 0.0669], ["C", 0.3333, 0.8333, 0.0669], ["C", 0.1667, 1.0, 0.0669], ["C", 0.3333, 0.3333, 0.0669], ["C", 0.5, 0.6667, 0.0669], ["C", 0.5, 0.1667, 0.0669], ["C", 0.6667, 0.5, 0.0669], ["C", 0.8333, 0.8333, 0.0669], ["C", 0.6667, 1.0, 0.0669], ["C", 0.8333, 0.3333, 0.0669], ["C", 0.0, 0.6667, 0.0669], ["C", 0.0, 0.1667, 0.0669], ["Si", 0.1667, 0.5, 0.1072], ["Si", 0.3333, 0.8333, 0.1072], ["Si", 0.1667, 1.0, 0.1072], ["Si", 0.3333, 0.3333, 0.1072], ["Si", 0.5, 0.6667, 0.1072], ["Si", 0.5, 0.1667, 0.1072], ["Si", 0.6667, 0.5, 0.1072], ["Si", 0.8333, 0.8333, 0.1072], ["Si", 0.6667, 1.0, 0.1072], ["Si", 0.8333, 0.3333, 0.1072], ["Si", 0.0, 0.6667, 0.1072], ["Si", 0.0, 0.1667, 0.1072], ["C", 0.1667, 0.6667, 0.1206], ["C", 0.3333, 0.0, 0.1206], ["C", 0.1667, 0.1667, 0.1206], ["C", 0.3333, 0.5, 0.1206], ["C", 0.5, 0.8333, 0.1206], ["C", 0.5, 0.3333, 0.1206], ["C", 0.6667, 0.6667, 0.1206], ["C", 0.8333, 0.0, 0.1206], ["C", 0.6667, 0.1667, 0.1206], ["C", 0.8333, 0.5, 0.1206], ["C", 0.0, 0.8333, 0.1206], ["C", 0.0, 0.3333, 0.1206], ["Si", 0.1667, 0.6667, 0.1608], ["Si", 0.3333, 0.0, 0.1608], ["Si", 0.1667, 0.1667, 0.1608], ["Si", 0.3333, 0.5, 0.1608], ["Si", 0.5, 0.8333, 0.1608], ["Si", 0.5, 0.3333, 0.1608], ["Si", 0.6667, 0.6667, 0.1608], ["Si", 0.8333, 0.0, 0.1608], ["Si", 0.6667, 0.1667, 0.1608], ["Si", 0.8333, 0.5, 0.1608], ["Si", 0.0, 0.8333, 0.1608], ["Si", 0.0, 0.3333, 0.1608], ["C", 1.0, 0.5, 0.1741], ["C", 0.1667, 0.8333, 0.1741], ["C", 0.0, 0.0, 0.1741], ["C", 0.1667, 0.3333, 0.1741], ["C", 0.3333, 0.6667, 0.1741], ["C", 0.3333, 0.1667, 0.1741], ["C", 0.5, 0.5, 0.1741], ["C", 0.6667, 0.8333, 0.1741], ["C", 0.5, 1.0, 0.1741], ["C", 0.6667, 0.3333, 0.1741], ["C", 0.8333, 0.6667, 0.1741], ["C", 0.8333, 0.1667, 0.1741], ["Si", 1.0, 0.5, 0.2144], ["Si", 0.1667, 0.8333, 0.2144], ["Si", 0.0, 0.0, 0.2144], ["Si", 0.1667, 0.3333, 0.2144], ["Si", 0.3333, 0.6667, 0.2144], ["Si", 0.3333, 0.1667, 0.2144], ["Si", 0.5, 0.5, 0.2144], ["Si", 0.6667, 0.8333, 0.2144], ["Si", 0.5, 1.0, 0.2144], ["Si", 0.6667, 0.3333, 0.2144], ["Si", 0.8333, 0.6667, 0.2144], ["Si", 0.8333, 0.1667, 0.2144], ["C", 0.1667, 0.6667, 0.2278], ["C", 0.3333, 0.0, 0.2278], ["C", 0.1667, 0.1667, 0.2278], ["C", 0.3333, 0.5, 0.2278], ["C", 0.5, 0.8333, 0.2278], ["C", 0.5, 0.3333, 0.2278], ["C", 0.6667, 0.6667, 0.2278], ["C", 0.8333, 0.0, 0.2278], ["C", 0.6667, 0.1667, 0.2278], ["C", 0.8333, 0.5, 0.2278], ["C", 0.0, 0.8333, 0.2278], ["C", 0.0, 0.3333, 0.2278], ["H", 0.1667, 0.6667, 0.2506], ["H", 0.3333, 0.0, 0.2506], ["H", 0.1667, 0.1667, 0.2506], ["H", 0.3333, 0.5, 0.2506], ["H", 0.5, 0.8333, 0.2506], ["H", 0.5, 0.3333, 0.2506], ["H", 0.6667, 0.6667, 0.2506], ["H", 0.8333, 0.0, 0.2506], ["H", 0.6667, 0.1667, 0.2506], ["H", 0.8333, 0.5, 0.2506], ["H", 0.0, 0.8333, 0.2506], ["H", 0.0, 0.3333, 0.2506], ["Ca", 0.2003, 0.0153, 0.937], ["Ge", 0.2068, 0.5854, 0.6977], ["O", 0.6636, 0.823, 0.9638], ["Ge", 0.3319, 0.1901, 0.6514], ["O", 0.6439, 0.603, 0.6643], ["O", 0.7999, 0.3763, 0.8097], ["O", 0.1395, 0.2196, 0.7421], ["O", 0.2497, 0.6452, 0.8932], ["Ge", 0.7333, 0.7847, 0.653], ["Ge", 0.4821, 0.1774, 0.8021], ["O", 0.0479, 0.7308, 0.6636], ["O", 0.6172, 0.9467, 0.7305], ["O", 0.9044, 0.0361, 0.8683], ["O", 0.5131, 0.3069, 0.662], ["O", 0.439, 0.7115, 0.8505], ["O", 0.6806, 0.8278, 0.6209], ["Ca", 0.8488, 0.8649, 0.9374], ["O", 0.834, 0.1665, 0.6191], ["O", 0.7198, 0.6969, 0.8018], ["O", 0.2901, 0.1254, 0.8016], ["Ca", 0.6503, 0.4819, 0.8241], ["O", 0.3945, 0.4298, 0.8265], ["O", 0.4693, 0.9403, 0.8865], ["Ge", 0.4496, 0.3415, 0.9362], ["Ge", 0.0456, 0.0035, 0.8623], ["O", 0.3281, 0.5216, 0.6964], ["O", 0.2611, 0.8494, 0.8441], ["O", 0.3794, 0.4238, 0.9135], ["O", 0.3658, 0.6563, 0.7642], ["O", 0.7606, 0.1622, 0.887], ["Ge", 0.83, 0.8808, 0.8078], ["O", 0.232, 0.0057, 0.6629], ["Ge", 0.6662, 0.0012, 0.6946], ["O", 0.3357, 0.1717, 0.6155], ["Ge", 0.201, 0.6496, 0.7584], ["Ca", 0.9979, 0.1643, 0.6484], ["O", 0.6807, 0.3372, 0.966], ["O", 0.9015, 0.9921, 0.7762], ["O", 0.912, 0.6103, 0.918], ["O", 0.5316, 0.2257, 0.8372], ["O", 0.4837, 0.2199, 0.7289], ["Ca", 0.5269, 0.689, 0.7212], ["O", 0.043, 0.3342, 0.8635], ["O", 0.8213, 0.6593, 0.9667], ["O", 0.2184, 0.8193, 0.7585], ["O", 0.1585, 0.3321, 0.9658], ["Ge", 0.6482, 0.4704, 0.6402], ["O", 0.8372, 0.1688, 0.9647], ["Ca", 0.3437, 0.8564, 0.6494], ["O", 0.7854, 0.4133, 0.7487], ["Ge", 0.8911, 0.4053, 0.7784], ["O", 0.8277, 0.1597, 0.6862], ["O", 0.161, 0.3282, 0.6179], ["O", 0.8209, 0.6425, 0.62], ["O", 0.1578, 0.8258, 0.9633], ["Ge", 0.2572, 0.2543, 0.8197], ["O", 0.0003, 0.3575, 0.9188], ["O", 0.653, 0.4462, 0.9231], ["Ca", 0.6666, 0.1839, 0.6449], ["Ge", 0.5952, 0.3761, 0.7475], ["Ca", 0.685, 0.029, 0.7747], ["O", 0.9672, 0.4988, 0.9657], ["O", 0.9009, 0.2484, 0.767], ["Ge", 0.7573, 0.5872, 0.8972], ["O", 0.6664, 0.3479, 0.6157], ["O", 0.3339, 0.6727, 0.6205], ["O", 0.0271, 0.9987, 0.6181], ["O", 0.4268, 0.1862, 0.9157], ["O", 0.1106, 0.9438, 0.8892], ["O", 0.1093, 0.2531, 0.8035], ["O", 0.499, 0.0086, 0.6184], ["O", 0.0997, 0.5304, 0.7295], ["O", 0.2085, 0.1722, 0.8539], ["Ca", 0.8689, 0.3716, 0.705], ["O", 0.4979, 0.0039, 0.9639], ["Ca", 0.3722, 0.084, 0.8721], ["Ge", 0.0023, 0.245, 0.946], ["O", 0.7681, 0.5222, 0.8646], ["Ca", 0.6588, 0.9245, 0.8663], ["Ca", 0.6099, 0.1352, 0.929], ["O", 0.0632, 0.5568, 0.785], ["Ge", 0.945, 0.2087, 0.8901], ["O", 0.0001, 0.4989, 0.6175], ["Ca", 0.335, 0.4927, 0.6448], ["Ca", 0.1459, 0.6411, 0.9349], ["Ge", 0.0304, 0.1821, 0.7701], ["Ca", 0.2832, 0.4636, 0.8743], ["O", 0.0198, 0.0096, 0.966], ["O", 0.4919, 0.0446, 0.7839], ["O", 0.7092, 0.7205, 0.9002], ["Ge", 0.9699, 0.5592, 0.649], ["O", 0.9837, 0.1164, 0.9191], ["O", 0.7001, 0.9277, 0.8176], ["O", 0.9158, 0.8892, 0.6636], ["O", 0.2352, 0.26, 0.6683], ["O", 0.1584, 0.8357, 0.6171], ["Ge", 0.3391, 0.7824, 0.8682], ["Ca", 0.8416, 0.3584, 0.8557], ["Ca", 0.3974, 0.9761, 0.7256], ["O", 0.9878, 0.9087, 0.8279], ["O", 0.6495, 0.838, 0.6805], ["Ca", 0.3284, 0.317, 0.7131], ["O", 0.5602, 0.5079, 0.7356], ["O", 0.5051, 0.4878, 0.9644], ["Ge", 0.813, 0.5069, 0.9499], ["O", 0.51, 0.4862, 0.6178], ["O", 0.3205, 0.6546, 0.964], ["O", 0.3129, 0.7693, 0.6976], ["O", 0.531, 0.031, 0.6816], ["O", 0.0644, 0.4895, 0.6727], ["Ca", 0.4829, 0.6516, 0.9361], ["Ge", 0.0636, 0.8858, 0.6433], ["Ca", 0.4761, 0.6597, 0.8066], ["O", 0.3436, 0.2035, 0.965], ["O", 0.7954, 0.4484, 0.6635], ["O", 0.5494, 0.3469, 0.7841], ["Ca", 0.1745, 0.8687, 0.8031]]}, "definitions": "The barrier for holes is the channel's valence edge less the insulator's, and that for electrons is the insulator's conduction edge less the channel's. By our own rule, the glass's valence edge passes over one filled level for every 20 anions, which in oxides usually puts it 0.2 to 0.7 eV under the highest, and with nitrogen can put it further. Its conduction edge passes over up to as many empty levels that are spread over fewer than ten atoms.", "run_times": ["r²SCAN and HSE06 on the channel's crystal (8 atoms): 8 s on 16 vCPUs (Intel Xeon).", "melt, quench and vibrations of the glass with PET-MAD, 6 runs (115 atoms): 1,063 to 2,208 s each on 4 vCPUs (AMD EPYC, Intel Xeon).", "r²SCAN relaxation of the glass in the DFT code, 6 runs (115 atoms): 209 to 1,863 s each on 16 vCPUs (Intel Xeon).", "levels of the glass in the DFT code, once with HSE06 and twice with dielectric-dependent PBE0, 6 runs (115 atoms): 537 to 1,108 s each on 16 vCPUs (Intel Xeon).", "melt and quench of the insulator on the channel with PET-MAD, 10 runs (285 atoms): 539 to 1,440 s each on 16 vCPUs (AMD EPYC, Intel Xeon).", "r²SCAN relaxation of the stack in the DFT code, 10 runs (381 atoms): 251 to 680 s each on 16 vCPUs (Intel Xeon)."]}